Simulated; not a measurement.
{"material": "amorphous SiO₂/largely crystalline HfO₂ with an oxide layer of 75% Yb and 25% Sr", "family": "dipole layers between amorphous silica and largely crystalline hafnia", "design": {"dopant": "Yb", "codopant": "Sr", "share": 25}, "added_cations_1e14_per_cm2": {"Sr": 1.81, "Yb": 5.44}, "method": "Learned potentials made this structure. NEP89 quenched the two films, and PET-MAD relaxed them, and then, with every mass set to 25 u, melted the middle of the stack at 5000 K, held it at 3200 K for 4.5 ps, cooled it to 1400 K in 9 ps and then to 100 K, and relaxed it. r²SCAN in VASP at 420 eV (PAW, Γ point, dipole correction) then relaxed it for up to 12 steps, towards 0.12 eV/Å. Atoms tagged 0 stayed where the potentials put them, and those tagged 2 moved as one body. A threshold shift is the vacuum step of a blank, which is the same stack with a layer of HfO₂, less this stack's. The learned potential is poor for open 4f shells, so it melted Lu in place of Yb, and only the DFT relaxation tells the two apart. There Yb is trivalent, with its 4f electrons held in the core, so their levels are left out of the gap. Our DFT code has no PAW file of Eu, Gd or Yb with 4f in the core, so VASP calculated these cells. The undoped ones are our DFT code's.", "check_against_measurements": "This method missed its check: for six elements, differences between mean shifts were 0.32 V off, where 0.25 was allowed and predicting no change gives 0.44. That supports a large change's direction, and not its size. The other quantities are unchecked. Measured with Sr alone, in other stacks: the most negative of five caps of unknown dose (Kirsch et al., Applied Physics Letters, 2008), whose shifts were 0.25 to 0.6 V in size (Sivasubramani et al., VLSI Symposium 2007). No measured shift was compared for Yb.", "limits": "There is no silicon channel, gate metal or fixed charge, and the layer was put at the interface by hand. The potentials have no explicit long-range electrostatics. PET-MAD's energies favour large dipoles more than r²SCAN's do, so it probably exaggerates differences between layers. The slab's free faces can set its gap. The melt's height is fixed by an assumed volume for each oxide, which the added thickness mostly repeats.", "note": "This is one small glass. Its step scatters from glass to glass by 0.6 to 1.2 V, depending on the layer, so only the mean of many is a prediction. A state's shares are of its weight inside VASP's PAW spheres, and another division would give other shares.", "zero_of_the_shifts": "The blank only adds HfO₂ to HfO₂, which should shift nothing, yet its vacuum step lies 0.26 ± 0.05 V from that of the stack with no layer, for an unknown cause. So the zero of these shifts is unsure by about that much, and those from the blank were mostly more negative than the measured ones.", "threshold_shift_of_all_cells_V": {"mean": -0.468, "standard_error": 0.078, "cells": 127, "mean_from_the_stack_with_no_layer": -0.205}, "r2SCAN": {"vacuum_step_hafnia_less_silica_eV": -0.615, "slab_gap_eV": 4.252, "highest_filled_state_shares": {"O": 0.94, "Si": 0.0, "Hf": 0.02, "Yb": 0.05, "Sr": 0.0}, "lowest_empty_state_shares": {"O": 0.15, "Si": 0.0, "Hf": 0.85, "Yb": 0.01, "Sr": 0.0}, "threshold_shift_V": -1.012, "largest_force_left_eV_per_angstrom": 0.152, "dopants": {"Sr": {"effective_coordination_number": 4.71, "oxygen_bond_angstrom": 2.542, "share_of_its_oxygens_on_Si": 0.7, "share_of_its_oxygens_on_Hf": 0.6}, "Yb": {"effective_coordination_number": 5.1, "oxygen_bond_angstrom": 2.179, "share_of_its_oxygens_on_Si": 0.5, "share_of_its_oxygens_on_Hf": 0.64}}, "Si_O_Si_bridges": 39, "oxygens_on_one_Si": 18, "O_O_bonds": 0}, "structure_from_the_learned_potentials": {"cell_angstrom": [10.5, 10.5, 29.0], "elements": "O O O Si O Si Si Si O O O O O O Si O Si Si O O O O O O Si O Si O O Si Si Si O Si O O O Si Si O O O O O O O O Si O O O Si O Si O O O O O O Si O Si O Si O Si O Si O Si O O O O O O O Hf O O O O O O Hf Hf Hf O Hf O Hf O O Hf O O O O O O O O O O Hf O O Hf O O O O Hf O Hf Hf O O O O Hf O Hf O O Hf O O O Hf Hf O O Hf Hf Hf Hf O Hf Hf O O Hf O O O Yb O O O Sr Yb Yb O O O O Yb Yb Yb O Sr", "tags": "1010001111111110011110001100010101011111001110111010111000000010011100001121121121221222111112221212112112221122111122222121122111112122222122211111111111111111111", "positions_angstrom": [[8.808, 2.129, 13.204], [4.009, 0.845, 5.676], [0.4, 3.053, 12.045], [4.506, 9.771, 5.791], [3.148, 3.468, 6.144], [2.521, 4.906, 6.74], [3.441, 4.718, 9.633], [8.388, 3.067, 8.917], [7.381, 10.349, 11.702], [2.216, 7.606, 12.3], [9.568, 5.061, 14.14], [2.046, 6.356, 15.161], [3.5, 8.485, 10.049], [9.526, 2.65, 18.878], [4.349, 0.759, 19.139], [4.399, 2.02, 8.036], [7.486, 9.611, 5.983], [5.468, 2.624, 9.106], [3.298, 0.83, 14.014], [6.064, 1.618, 10.204], [9.369, 9.106, 12.738], [7.993, 0.663, 5.842], [10.472, 0.589, 6.226], [8.596, 8.468, 5.568], [5.983, 0.215, 10.974], [5.439, 7.513, 11.615], [9.773, 7.464, 6.124], [3.448, 8.718, 5.08], [9.188, 4.302, 8.254], [3.252, 0.676, 12.438], [3.411, 1.947, 6.739], [1.965, 3.441, 11.8], [0.634, 7.739, 5.235], [8.578, 5.206, 15.401], [2.069, 1.305, 7.397], [4.758, 0.224, 11.98], [2.222, 9.049, 15.606], [8.902, 9.813, 11.359], [2.214, 8.633, 11.044], [8.698, 2.984, 10.513], [2.666, 6.396, 6.032], [0.243, 10.16, 8.622], [8.986, 8.888, 10.017], [4.651, 3.722, 9.936], [2.092, 4.178, 10.334], [9.349, 5.873, 6.052], [5.822, 9.666, 9.776], [1.824, 7.64, 16.241], [0.934, 8.174, 10.122], [8.902, 1.745, 8.12], [5.665, 0.684, 20.138], [9.834, 4.478, 6.765], [6.821, 3.288, 8.511], [9.508, 2.237, 11.726], [3.921, 6.046, 10.411], [1.863, 9.152, 6.92], [10.144, 7.732, 7.701], [6.03, 9.548, 5.21], [9.42, 3.087, 5.96], [0.948, 4.583, 6.914], [9.185, 1.55, 6.52], [3.348, 5.159, 8.098], [4.787, 7.471, 10.159], [7.209, 9.273, 7.546], [2.166, 7.961, 5.806], [7.263, 4.236, 15.369], [10.309, 8.67, 9.063], [2.218, 10.124, 11.694], [1.078, 0.036, 7.282], [4.611, 9.432, 7.389], [5.838, 8.989, 8.344], [5.655, 7.423, 8.732], [0.546, 9.568, 18.256], [4.273, 4.242, 16.547], [1.649, 4.292, 23.868], [1.739, 3.06, 15.349], [8.357, 4.529, 20.134], [4.088, 0.783, 23.917], [9.808, 0.733, 18.072], [1.198, 1.657, 17.801], [1.684, 2.545, 21.911], [5.369, 7.724, 16.347], [1.648, 0.792, 23.864], [6.901, 7.786, 23.868], [8.632, 9.278, 17.716], [5.526, 4.286, 22.394], [0.278, 4.289, 22.392], [8.194, 6.035, 23.492], [0.578, 4.274, 20.232], [7.611, 2.653, 19.878], [5.55, 5.911, 18.295], [1.973, 6.042, 19.82], [4.527, 1.858, 17.968], [4.091, 4.285, 23.918], [5.525, 0.784, 22.395], [9.339, 0.788, 23.92], [3.239, 7.567, 19.94], [1.686, 9.537, 21.91], [8.407, 6.23, 18.192], [9.342, 4.287, 23.918], [4.624, 5.455, 14.259], [0.607, 7.739, 20.214], [9.657, 2.54, 22.102], [3.066, 1.177, 20.038], [9.532, 4.422, 16.528], [8.192, 9.535, 23.493], [9.662, 9.54, 22.104], [4.409, 2.535, 22.104], [7.261, 9.457, 19.775], [2.972, 4.218, 19.321], [6.936, 6.038, 21.909], [9.66, 6.037, 22.099], [6.756, 3.134, 18.193], [4.789, 3.898, 18.52], [5.819, 7.803, 20.194], [9.664, 4.639, 18.545], [8.191, 2.537, 23.495], [4.411, 9.534, 22.102], [6.937, 9.531, 21.911], [6.9, 4.289, 23.865], [1.65, 7.786, 23.861], [7.194, 8.572, 16.415], [1.687, 6.034, 21.906], [2.91, 4.584, 15.036], [8.994, 1.436, 16.321], [4.411, 6.035, 22.102], [0.275, 0.79, 22.394], [8.409, 7.865, 19.989], [0.457, 0.811, 20.279], [5.791, 4.255, 20.298], [9.974, 7.825, 18.426], [1.485, 2.434, 19.678], [9.342, 7.785, 23.914], [3.788, 9.833, 18.556], [0.278, 7.786, 22.39], [5.529, 7.784, 22.395], [2.942, 6.034, 23.49], [2.941, 2.536, 23.493], [4.091, 7.784, 23.918], [7.078, 6.126, 19.784], [2.942, 9.533, 23.492], [6.934, 2.535, 21.912], [6.898, 0.786, 23.865], [4.56, 7.9, 18.355], [9.764, 0.705, 11.217], [2.783, 7.241, 17.504], [7.196, 10.053, 15.205], [8.946, 0.193, 14.177], [2.878, 2.121, 11.763], [0.592, 6.01, 18.375], [7.9, 6.726, 15.576], [0.152, 7.194, 13.677], [5.798, 5.686, 15.955], [10.185, 2.908, 14.968], [2.514, 4.516, 12.912], [0.187, 7.62, 16.413], [0.343, 0.798, 14.648], [6.186, 9.248, 18.096], [2.084, 0.658, 15.694], [3.913, 6.425, 12.6], [1.973, 9.542, 19.811], [8.252, 0.694, 19.548], [6.548, 1.943, 16.128]]}, "structure_after_r2SCAN": {"cell_angstrom": [10.5, 10.5, 29.0], "elements": "O O O Si O Si Si Si O O O O O O Si O Si Si O O O O O O Si O Si O O Si Si Si O Si O O O Si Si O O O O O O O O Si O O O Si O Si O O O O O O Si O Si O Si O Si O Si O Si O O O O O O O Hf O O O O O O Hf Hf Hf O Hf O Hf O O Hf O O O O O O O O O O Hf O O Hf O O O O Hf O Hf Hf O O O O Hf O Hf O O Hf O O O Hf Hf O O Hf Hf Hf Hf O Hf Hf O O Hf O O O Yb O O O Sr Yb Yb O O O O Yb Yb Yb O Sr", "tags": "1010001111111110011110001100010101011111001110111010111000000010011100001121121121221222111112221212112112221122111122222121122111112122222122211111111111111111111", "positions_angstrom": [[8.798, 1.887, 13.11], [4.009, 0.845, 5.676], [0.389, 2.84, 11.883], [4.506, 9.771, 5.791], [3.148, 3.468, 6.144], [2.521, 4.906, 6.74], [3.427, 4.692, 9.626], [8.378, 3.061, 8.91], [7.353, 10.272, 11.672], [2.139, 7.598, 12.249], [9.42, 4.764, 13.888], [2.001, 6.274, 14.817], [3.473, 8.469, 10.027], [9.087, 2.38, 18.559], [3.987, 0.477, 18.818], [4.399, 2.02, 8.036], [7.486, 9.611, 5.983], [5.467, 2.622, 9.112], [3.293, 0.742, 14.037], [6.033, 1.616, 10.224], [9.307, 8.908, 12.614], [7.993, 0.663, 5.842], [10.472, 0.589, 6.226], [8.596, 8.468, 5.568], [5.96, 0.2, 10.973], [5.39, 7.456, 11.61], [9.773, 7.464, 6.124], [3.448, 8.718, 5.08], [9.188, 4.302, 8.254], [3.254, 0.646, 12.449], [3.411, 1.947, 6.739], [1.912, 3.343, 11.677], [0.634, 7.739, 5.235], [8.371, 4.925, 15.094], [2.069, 1.305, 7.397], [4.767, 0.199, 12.014], [2.165, 8.899, 15.593], [8.84, 9.686, 11.284], [2.182, 8.637, 11.019], [8.657, 2.905, 10.497], [2.666, 6.396, 6.032], [0.243, 10.16, 8.622], [8.908, 8.804, 9.916], [4.685, 3.758, 9.92], [2.072, 4.022, 10.185], [9.349, 5.873, 6.052], [5.776, 9.684, 9.757], [1.651, 7.441, 15.985], [0.894, 8.185, 10.104], [8.902, 1.745, 8.12], [5.317, 0.44, 19.797], [9.834, 4.478, 6.765], [6.817, 3.266, 8.49], [9.479, 2.063, 11.64], [3.82, 6.032, 10.43], [1.863, 9.152, 6.92], [10.144, 7.732, 7.701], [6.03, 9.548, 5.21], [9.42, 3.087, 5.96], [0.948, 4.583, 6.914], [9.185, 1.55, 6.52], [3.348, 5.159, 8.098], [4.739, 7.429, 10.152], [7.209, 9.273, 7.546], [2.166, 7.961, 5.806], [7.073, 3.936, 15.051], [10.28, 8.672, 9.041], [2.223, 10.13, 11.661], [1.078, 0.036, 7.282], [4.611, 9.432, 7.389], [5.838, 8.989, 8.344], [5.655, 7.423, 8.732], [0.214, 9.307, 17.982], [4.01, 3.994, 16.312], [1.281, 4.02, 23.536], [1.589, 2.885, 15.102], [7.96, 4.236, 19.823], [3.72, 0.511, 23.586], [9.465, 0.458, 17.826], [0.824, 1.474, 17.525], [1.316, 2.274, 21.58], [5.082, 7.37, 16.033], [1.28, 0.52, 23.533], [6.533, 7.515, 23.537], [8.34, 8.983, 17.336], [5.158, 4.015, 22.063], [-0.091, 4.017, 22.061], [7.826, 5.764, 23.161], [0.206, 3.999, 19.918], [7.225, 2.352, 19.548], [5.221, 5.618, 18.044], [1.634, 5.79, 19.49], [4.072, 1.558, 17.615], [3.723, 4.013, 23.587], [5.157, 0.513, 22.064], [8.97, 0.516, 23.589], [2.913, 7.292, 19.659], [1.318, 9.265, 21.579], [8.049, 5.935, 17.888], [8.973, 4.015, 23.586], [4.5, 5.077, 14.035], [0.267, 7.462, 19.884], [9.289, 2.268, 21.771], [2.708, 0.88, 19.732], [9.279, 4.175, 16.285], [7.824, 9.263, 23.162], [9.294, 9.268, 21.773], [4.041, 2.263, 21.773], [6.909, 9.162, 19.474], [2.603, 3.928, 19.038], [6.568, 5.766, 21.578], [9.292, 5.766, 21.768], [6.334, 2.788, 17.869], [4.421, 3.599, 18.247], [5.479, 7.536, 19.888], [9.308, 4.363, 18.292], [7.823, 2.265, 23.164], [4.043, 9.262, 21.771], [6.569, 9.26, 21.58], [6.532, 4.017, 23.534], [1.282, 7.514, 23.53], [6.883, 8.275, 16.091], [1.319, 5.762, 21.574], [2.721, 4.415, 14.797], [8.667, 1.146, 16.071], [4.043, 5.763, 21.771], [-0.093, 0.519, 22.063], [8.073, 7.598, 19.648], [0.095, 0.569, 19.955], [5.423, 3.944, 19.989], [9.673, 7.558, 18.074], [1.168, 2.185, 19.408], [8.974, 7.514, 23.583], [3.478, 9.526, 18.269], [-0.09, 7.514, 22.058], [5.161, 7.513, 22.064], [2.574, 5.762, 23.159], [2.572, 2.265, 23.162], [3.722, 7.512, 23.587], [6.75, 5.854, 19.481], [2.574, 9.262, 23.161], [6.566, 2.264, 21.581], [6.53, 0.514, 23.534], [4.253, 7.592, 18.069], [9.719, 0.551, 11.078], [2.473, 6.874, 17.29], [6.923, 9.76, 14.905], [8.83, -0.073, 14.134], [2.931, 2.109, 11.79], [0.23, 5.741, 18.074], [7.685, 6.444, 15.287], [0.006, 6.861, 13.341], [5.632, 5.336, 15.772], [10.032, 2.63, 14.878], [2.293, 4.523, 12.726], [0.012, 7.386, 16.083], [0.237, 0.546, 14.617], [5.881, 8.916, 17.778], [1.975, 0.507, 15.67], [3.828, 6.448, 12.658], [1.656, 9.244, 19.509], [7.891, 0.384, 19.238], [6.186, 1.648, 15.722]]}, "run_times": ["melt and quench of 2 cells with the learned potential PET-MAD, 64 runs (163 atoms): 2,283 to 5,986 s each on 4 vCPUs (AMD EPYC, Intel Xeon).", "r²SCAN relaxation in VASP, 127 runs (163 atoms): 1,312 to 5,011 s each on 16 vCPUs (AMD EPYC, Intel Xeon).", "HSE06 single point in VASP, 4 runs (163 atoms): 970 to 1,998 s each on 16 vCPUs (AMD EPYC)."]}